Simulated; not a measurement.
{"formula": "LaPd2SnAs", "space_group": "P4/nmm", "property": "electric field gradients and quadrupole couplings", "method": {"name": "r²SCAN", "program": "dft", "known_error": "In our tests on 74 crystals, 83 quadrupole couplings of various elements lay typically 10% from the measured ones, and within 25% four times in five, though small ones can be far off."}, "notes": ["The gradients are for atoms at rest. Vzz is the tensor's principal value of largest size. A coupling is the size of eQVzz/h, for the isotope's tabulated quadrupole moment Q (Stone, IAEA, INDC(NDS)-0833, 2021). A site's number counts its element's sites in the structure's order.", "Spin–orbit coupling is left out, which can move the gradients at and beside Sn. In our tests it moved some heavy elements' by next to nothing, and Bi's in Bi₂Se₃ by over half."], "caution": "Some of these results are doubtful; see the notes after them.", "structure": {"origin_choice": 2, "cell": {"a": 4.62, "c": 10.05}, "sites": [["La", "2c", 0.25, 0.25, 0.2682], ["Pd", "2a", 0.75, 0.25, 0], ["Pd", "2c", 0.25, 0.25, 0.6037], ["Sn", "2c", 0.25, 0.25, 0.8675], ["As", "2b", 0.75, 0.25, 0.5]], "relaxed_in": "r²SCAN", "starting_structure": "a calculated one from the Open Quantum Materials Database"}, "values": {"sites": {"La": {"Vzz_1e21_V_per_m2": -3.34, "asymmetry": 0.0, "isotope": "139La", "quadrupole_coupling_size_MHz": 16.6, "highest_NQR_line_MHz": 3.56}, "Pd1": {"Vzz_1e21_V_per_m2": null}, "Pd2": {"Vzz_1e21_V_per_m2": null}, "Sn": {"Vzz_1e21_V_per_m2": 1.71, "asymmetry": 0.0}, "As": {"Vzz_1e21_V_per_m2": -9.53, "asymmetry": 0.0, "Vzz_axis": "along c", "isotope": "75As", "quadrupole_coupling_size_MHz": 71.7, "highest_NQR_line_MHz": 35.8}}}, "ground_state": {"method": "r²SCAN", "program": "dft", "energy_above_hull_meV_per_atom": 124, "magnetic_order": "none"}, "notes_on_the_results": {"notes": ["In 10²¹ V/m², Vzz comes out as −0.93 (asymmetry 0.00) at Pd1 and +0.38 (asymmetry 0.00) at Pd2. That isn't given as a value, since it's what is left of large parts that cancel, on which our codes have disagreed.", "By Löwdin's projections, As's p orbital along the axis of Vzz holds 1.30 electrons, and the two across it 1.15 each on average. These counts move charge from anions to cations, so they compare only between sites with like neighbours, and to about 0.03 electron. In our tests an imbalance of under 0.2 electron followed the gradient poorly.", "At La and Sn, a coarser mesh of k-points may change the gradient by up to a quarter, or by 0.04 × 10²¹ V/m² where it is small."]}, "run_times": {"this_property": ["r²SCAN single point with electric field gradients, 2 runs (10 atoms): 16 s (968 k-points) and 39 s (1,800 k-points) on 16 vCPUs (Intel Xeon).", "r²SCAN single point (10 atoms, 432 k-points): 76 s on 4 vCPUs (Intel Xeon).", "Together these used 20 vCPU-minutes."]}}